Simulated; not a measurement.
{"formula": "MnHAsO4·H2O", "space_group": "P2_1", "property": "magnetic ground state among collinear orders", "method": {"name": "r²SCAN+U+rVV10 (U = 1.7 eV on Mn)", "program": "dft", "known_error": "On oxides and halides with a U in our tests, it told rightly whether a magnet has a net moment or is an antiferromagnet in 158 of 184, missed measured ordered moments by 0.3 μB on average, and gave an order to 10 of 11 that really have none. Its competing phases and elements may have used any of our builds. Put on one zero, their energies agreed within 0.13 meV per atom in nine of ten, but about one magnetic run in fifty ended in another state."}, "notes": ["The moments are spins alone, and a site's is that within a sphere whose radius is about 0.4 of its atom's shortest bond.", "A label such as Mn1 counts that element's sites, in the structure's order.", "In our tests on oxides of divalent Mn or Ni, the gap in r²SCAN with a U was mostly too narrow, by up to 1.8 eV."], "caution": "Some of these results are doubtful; see the notes after them.", "values": {"magnetic_order": "ferrimagnetic", "kind_of_order_is_decided_in_this_method": true, "net_moment_μB_per_formula_unit": 0.0, "site_moments_μB": {"Mn1": 4.25, "Mn2": -4.21, "Mn3": -4.25, "Mn4": 4.2}, "list_of_orders": [{"order": "spins opposed in all of the Mn2–Mn4 pairs at 3.20 Å, all of the Mn3–Mn4 pairs at 3.30 Å, none of the Mn1–Mn2 pairs at 3.35 Å and all at 6.08 Å", "energy_meV_per_magnetic_atom": -4.1}, {"order": "spins opposed in all of the Mn2–Mn4 pairs at 3.20 Å, all of the Mn3–Mn4 pairs at 3.30 Å, none of the Mn1–Mn2 pairs at 3.35 Å and none at 6.08 Å", "energy_meV_per_magnetic_atom": -4.1}, {"order": "spins opposed in all of the Mn2–Mn4 pairs at 3.20 Å, none of the Mn3–Mn4 pairs at 3.30 Å and all of the Mn1–Mn2 pairs at 3.35 Å", "energy_meV_per_magnetic_atom": -4.0}, {"order": "the ground state's order (spins opposed in all of the Mn2–Mn4 pairs at 3.20 Å, all of the Mn3–Mn4 pairs at 3.30 Å and all of the Mn1–Mn2 pairs at 3.35 Å)", "energy_meV_per_magnetic_atom": -3.8}, {"order": "parallel spins", "energy_meV_per_magnetic_atom": 0}]}, "structure": {"cell": {"a": 6.805, "b": 15.711, "c": 7.93, "beta": 96.41}, "sites": [["Mn", "2a", 0.0717, 0, 0.3886], ["Mn", "2a", 0.188, 0.6163, 0.361], ["Mn", "2a", 0.3249, 0.0966, 0.0931], ["Mn", "2a", 0.4182, 0.4831, 0.1551], ["H", "2a", 0.0322, 0.1877, 0.8948], ["H", "2a", 0.0399, 0.8685, 0.1348], ["H", "2a", 0.131, 0.3702, 0.7462], ["H", "2a", 0.1233, 0.8048, 0.8712], ["H", "2a", 0.1313, 0.7912, 0.3892], ["H", "2a", 0.175, 0.7486, 0.5708], ["H", "2a", 0.3548, 0.2934, 0.6172], ["H", "2a", 0.3776, 0.3082, 0.0982], ["H", "2a", 0.3683, 0.9092, 0.5893], ["H", "2a", 0.3659, 0.2244, 0.3487], ["H", "2a", 0.419, 0.3569, 0.928], ["H", "2a", 0.4548, 0.721, 0.7635], ["As", "2a", 0.0877, 0.9456, 0.7991], ["As", "2a", 0.1694, 0.6378, 0.9083], ["As", "2a", 0.3039, 0.1516, 0.6807], ["As", "2a", 0.4311, 0.46, 0.606], ["O", "2a", 0.014, 0.8766, 0.2533], ["O", "2a", 0.0342, 0.0847, 0.1705], ["O", "2a", 0.0499, 0.8546, 0.9154], ["O", "2a", 0.1164, 0.6802, 0.1041], ["O", "2a", 0.1223, 0.5013, 0.2], ["O", "2a", 0.1106, 0.0977, 0.5822], ["O", "2a", 0.1382, 0.914, 0.6057], ["O", "2a", 0.1984, 0.7438, 0.4517], ["O", "2a", 0.2181, 0.7227, 0.7926], ["O", "2a", 0.235, 0.5247, 0.5679], ["O", "2a", 0.26, 0.185, 0.8748], ["O", "2a", 0.2807, 0.9984, 0.9016], ["O", "2a", 0.3724, 0.3755, 0.7193], ["O", "2a", 0.3682, 0.5746, 0.9483], ["O", "2a", 0.319, 0.2391, 0.551], ["O", "2a", 0.3631, 0.0097, 0.3108], ["O", "2a", 0.4284, 0.3604, 0.0524], ["O", "2a", 0.3994, 0.2137, 0.2328], ["O", "2a", 0.4847, 0.5963, 0.3182], ["O", "2a", 0.4832, 0.4169, 0.4109]], "relaxed_in": "r²SCAN+U+rVV10 (U = 1.7 eV on Mn)", "starting_structure": "a calculated one from the Materials Project"}, "ground_state": {"method": "r²SCAN+U+rVV10", "program": "dft", "energy_above_hull_meV_per_atom": 5}, "notes_on_the_results": {"notes": ["By their coarse meshes of k-points, the list's energies can be several meV off.", "Its opposed Mn moments are equal, as in an antiferromagnet, and it counts as ferrimagnetic only because no symmetry relates their sites. Spins are opposed in all of the Mn2–Mn4 pairs at 3.17 Å and in all of the Mn3–Mn4 pairs at 3.30 Å.", "No state is clearly lower than this one, of those found from 50 collinear starts. The list's distances and energies, per Mn, are from rougher runs with fewer k-points, on the structure relaxed from parallel spins. With the two compared states relaxed and with the full k-points, this state lies 4.0 meV per Mn below parallel spins. The list leaves out further states, from −3.8 up."]}}